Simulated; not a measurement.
{"formula": "Ba4Bi2S", "space_group": "I4/mmm", "property": "Bader charges", "method": {"name": "r²SCAN+rVV10, with Bader's analysis of the density", "program": "our DFT code", "known_error": "In our tests on over 100 crystals, our DFT code's and VASP's mean charges of an element differed by 0.01 e in the median, and by about 0.3 e at most, in perchlorates, where our DFT code's match a calculation with all the electrons."}, "notes": ["Sites are numbered by element in the order of the structure's list, and are given only where an element's atoms differ by 0.05 e or more.", "A Bader charge is not an oxidation state: in a salt it's usually smaller, and in an alloy it also counts how the atoms share the space.", "Our own script averages the atoms' charges, and gives any maximum of the density on a bond between two like atoms of a non-metal or metalloid to those atoms.", "The values leave out spin–orbit coupling.", "The remaining notes are on the crystal's structure and ground state.", "The ground state's two gaps alone don't show whether spin–orbit coupling has inverted the bands.", "Without spin–orbit coupling, the gap in r²SCAN+rVV10 of a compound of Pb, Bi or Po can be far wider than the real one, as it is in PbTe and Bi₂Te₃.", "With spin–orbit coupling a gap in r²SCAN+rVV10 is usually too narrow, unless the bands are inverted, so it needn't be nearer the real one than the gap without."], "values": {"mean_charges_e": {"Ba": 1.32, "Bi": -1.91, "S": -1.47}, "charges_of_unlike_sites_e": {"Ba1": 1.29, "Ba2": 1.35}, "mean_basin_volumes_Å3": {"Ba": 32.8, "Bi": 73.9, "S": 30.6}}, "structure": {"cell": {"a": 5.806, "c": 18.372}, "sites": [["Ba", "4c", 0, 0.5, 0], ["Ba", "4e", 0, 0, 0.1773], ["Bi", "4e", 0, 0, 0.3672], ["S", "2a", 0, 0, 0]], "relaxed_in": "r²SCAN+rVV10", "starting_structure": "a calculated one from the Open Quantum Materials Database"}, "ground_state": {"method": "r²SCAN+rVV10", "program": "our DFT code", "energy_above_hull_meV_per_atom": 96, "magnetic_order": "none"}, "run_times": {"this_property": ["Our DFT code, r²SCAN+rVV10 single point with Bader charges (7 atoms, 147 k-points): 18 s on 4 vCPUs (AMD EPYC)."]}}